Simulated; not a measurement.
{"material": "amorphous Ge₃₅Sb₃₁Se₂₅S₉", "nominal_atomic_percent": {"Ge": 35.0, "S": 9.0, "Sb": 31.0, "Se": 25.0}, "how_its_cells_were_made": "A learned potential (a NEP) cooled 6 melts of about 100 atoms (starting temperature 1200 K) at 0.7 K/ps, under 0.3 GPa, and another, PET-MAD, annealed them. VASP, in r²SCAN+rVV10 without spin, then relaxed each glass's atoms and volume at 0 K. The melts were cooled under a load, which was chosen to bring six trial glasses near their measured densities. So fast a quench leaves more disorder than a real glass has, and the composition may really crystallise or unmix.", "cell": "Number 6 of 6. One cell's values scatter about the glass's.", "atoms_in_the_cell": {"Ge": 36, "S": 9, "Sb": 32, "Se": 26}, "structure": {"method": "A learned potential's quench, last relaxed in r²SCAN+rVV10 by our DFT code.", "cubic_cell_side_angstrom": 14.232, "positions_angstrom": {"Ge": [[6.29, 3.04, 12.02], [7.79, 8.19, 6.63], [0.09, 2.48, 11.76], [13.76, 1.25, 13.93], [0.52, 5.75, 10.88], [12.08, 7.7, 7.32], [3.84, 11.45, 12.13], [0.21, 10.19, 2.77], [5.03, 11.99, 10.01], [2.39, 4.15, 5.17], [1.19, 4.35, 8.89], [8.74, 11.83, 11.53], [12.35, 12.93, 11.69], [9.04, 0.42, 1.12], [1.78, 7.08, 2.66], [6.57, 8.7, 11.73], [10.73, 12.01, 7.8], [13.92, 6.83, 3.96], [11.55, 5.29, 7.32], [2.79, 1.71, 5.15], [0.07, 9.22, 11.65], [8.77, 14.11, 10.53], [11.93, 1.36, 3.79], [7.37, 6.93, 8.77], [11.78, 6.92, 2.59], [14.1, 8.16, 5.99], [6.57, 0.6, 11.48], [3.59, 12.35, 4.2], [7.52, 6.15, 5.27], [0.4, 14.05, 2.89], [7.69, 6.77, 2.91], [6.2, 13.56, 13.55], [10.9, 0.67, 11.44], [6.77, 4.49, 8.5], [13.69, 8.85, 14.17], [10.1, 1.73, 13.53]], "S": [[12.54, 13.41, 3.13], [0.94, 1.48, 1.44], [0.21, 4.48, 12.71], [9.18, 7.16, 10.08], [12.67, 10.35, 1.3], [2.5, 10.32, 5.26], [6.67, 6.46, 12.64], [5.0, 0.02, 9.97], [8.53, 3.08, 8.7]], "Sb": [[11.09, 10.64, 11.99], [7.43, 10.83, 9.36], [11.28, 1.33, 6.57], [4.35, 6.05, 13.87], [6.32, 0.6, 4.17], [0.28, 12.9, 10.07], [8.95, 6.08, 13.65], [8.36, 2.19, 6.32], [11.2, 9.82, 9.19], [14.08, 10.33, 8.8], [13.44, 3.38, 7.07], [3.85, 9.3, 7.19], [4.15, 4.61, 3.24], [8.89, 3.66, 12.09], [10.22, 8.61, 5.62], [5.26, 13.36, 6.37], [1.57, 7.63, 7.97], [8.22, 4.5, 1.7], [10.73, 5.13, 9.92], [9.67, 8.62, 2.77], [7.44, 12.13, 3.72], [7.47, 11.23, 13.81], [9.75, 4.65, 5.46], [3.31, 5.31, 7.41], [14.11, 4.17, 4.34], [9.42, 12.06, 1.43], [0.03, 10.82, 5.81], [4.07, 7.37, 4.03], [5.58, 7.9, 1.69], [5.95, 4.1, 6.0], [10.89, 4.36, 2.81], [8.37, 13.27, 8.02]], "Se": [[9.51, 1.08, 3.38], [1.8, 2.31, 10.12], [5.35, 7.78, 9.73], [3.91, 0.93, 3.16], [1.77, 8.86, 1.06], [3.86, 1.13, 7.18], [3.24, 11.52, 8.48], [1.41, 11.39, 12.16], [2.26, 5.05, 1.39], [6.57, 9.79, 5.41], [12.6, 13.5, 7.66], [1.77, 12.21, 2.27], [13.08, 13.24, 13.95], [4.46, 9.34, 12.99], [12.6, 6.73, 0.34], [4.76, 3.44, 13.82], [1.85, 7.55, 11.74], [3.85, 13.25, 13.68], [0.79, 0.4, 5.16], [6.74, 1.04, 0.87], [5.11, 3.96, 10.13], [5.19, 11.33, 2.67], [12.0, 2.78, 0.29], [12.67, 6.92, 10.42], [12.32, 2.27, 10.32], [10.7, 11.15, 5.5]]}}, "density": {"method": "The volume that VASP's r²SCAN+rVV10 gave after the learned potential's quench.", "known_error": "It was about 4% under the measured density in 32 chalcogenide glasses and films.", "g_per_cm3": 5.1}, "thermal_conductivity": {"method": "Calculated by the harmonic theory of Allen and Feldman, in r²SCAN+rVV10 without spin, by our plane-wave PAW DFT code. That relaxed the cell's atoms again at its volume, to 0.003 eV/Å, and found its force constants by perturbation theory, at 300 eV and Γ. They were interpolated to 4×4×4 wavevectors. The long-ranged forces of the Born charges are left out in this cell, where the filled and empty levels at that k-point, which may be a defect's, lie within 0.5 eV, and the levels there are smeared by 0.05 eV. A mode's diffusivity sums its couplings to the others by the heat flux, and we gave that sum's delta function a Gaussian's standard deviation of 0.4 meV, which is four spacings of the lower half of the modes. The modes have Bose–Einstein statistics, and the structure is frozen at every temperature. Anharmonicity, the long free paths of sound waves, any electrons' heat and a film's interfaces are left out.", "known_error": "It usually reads low, and it failed its check on changes. For about 35 chalcogenide glasses and films at room temperature, it gave a median of about 0.75 of the measured value, and 0.6 to 1.15 for eight in ten. Most bulk selenides read about 0.7, as did Ge₂Sb₂Te₅, the best-measured film, while one laboratory's films and two Te-rich glasses mostly read high. It followed the changes among bulk Ge–Ga–Se glasses, but among like tellurides it did worse than assuming none. Other temperatures are unchecked, and many such glasses soften or crystallise below 600 K.", "at_300_k_w_per_m_k": 0.177, "along_x_y_and_z_at_300_k_w_per_m_k": [0.192, 0.166, 0.172], "by_temperature_w_per_m_k": {"100 K": 0.161, "150 K": 0.17, "200 K": 0.174, "250 K": 0.176, "300 K": 0.177, "400 K": 0.178, "500 K": 0.178, "600 K": 0.178}}, "run_times": ["r²SCAN+rVV10 relaxation, perturbation theory and Allen–Feldman sums in our DFT code (103 atoms): 836 s on 16 vCPUs (AMD EPYC)."]}